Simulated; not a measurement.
{"formula": "RbK3Zn4Br12", "space_group": "R32", "property": "orbital make-up of the electronic states", "method": {"name": "r²SCAN+rVV10, with Löwdin's projections of the states", "program": "our DFT code", "known_error": "In our tests on 61 crystals, our DFT code and VASP agreed within 0.05 eV on a centre and 1 point on a share nine times in ten, but another choice of orbitals often changes a share by 10 to 60% of itself, and typically moves a centre by 0.1 eV, or by 0.3 for an early metal's d and 0.7 for a metal's p."}, "notes": ["Our DFT code projects the states on free atoms' orbitals, made orthogonal by Löwdin's method, and our own script averages over energy, so counts and shares are approximate.", "A shell's centre is the mean energy of the middle 80% of its filled states, over all its element's atoms, and its marks are the means around their 10% and 90% points. Its count includes its share of the bonds, so a formally empty shell has one too.", "In our tests against measurement (in arXiv:1505.05245 and arXiv:2007.11150), r²SCAN put the d states of Zn and Cd 1.6 to 3.2 eV too high.", "Energies are from the valence-band top, and states are counted down to −17 eV. A shell may have gaps between its marks, so its centre is a mean and needn't be a level. Weight in a distant band can pull a mark far out, and the centre too.", "The shares of the highest filled and the lowest empty state are means over any states that are degenerate with them. Those within 0.3 eV can differ, since a flatter band nearby can outweigh that state.", "These states are calculated without spin–orbit coupling, which would split Br 4p and Rb 4p.", "The remaining notes are on the crystal's structure and ground state.", "The gap of a halide in r²SCAN+rVV10 is typically 25 to 35% too narrow, by our tests."], "caution": "Some of these results are doubtful; see the notes after them.", "values": {"filled_shells": {"Rb 4p": {"electrons_per_atom": 6.0, "centre_eV": -9.13, "lower_mark_eV": -9.2, "upper_mark_eV": -9.1}, "K 3p": {"electrons_per_atom": 6.0, "centre_eV": -11.56, "lower_mark_eV": -11.6, "upper_mark_eV": -11.5}, "Zn 3d": {"electrons_per_atom": 10.0, "centre_eV": -5.32, "lower_mark_eV": -5.4, "upper_mark_eV": -4.8}, "Br 4p": {"electrons_per_atom": 5.7, "centre_eV": -0.91, "lower_mark_eV": -2.6, "upper_mark_eV": -0.2}}, "shares_within_0.3_eV_of_the_valence_band_top_percent": {"Br 4p": 97, "Zn 3d": 2, "the rest": 1}, "shares_within_0.3_eV_of_the_conduction_band_bottom_percent": {"Br 4p": 13, "the rest": 86}, "shares_of_the_highest_filled_state_percent": {"Br 4p": 97, "Zn 3d": 2, "the rest": 1}, "shares_of_the_lowest_empty_state_percent": {"Br 4p": 11, "the rest": 89}}, "structure": {"cell": {"a": 15.412, "c": 11.812}, "sites": [["Rb", "3a", 0, 0, 0], ["K", "9d", 0.5353, 0, 0], ["Zn", "3b", 0, 0, 0.5], ["Zn", "9e", 0.4584, 0, 0.5], ["Br", "9e", 0.6085, 0, 0.5], ["Br", "9e", 0.8503, 0, 0.5], ["Br", "18f", 0.0222, 0.2019, 0.1644]], "relaxed_in": "r²SCAN+rVV10", "starting_structure": "a calculated one from the Alexandria database"}, "ground_state": {"method": "r²SCAN+rVV10", "program": "our DFT code", "energy_above_hull_meV_per_atom": 126, "magnetic_order": "none"}, "notes_on_the_results": {"notes": ["The highest energy at which Rb 4p holds most of the states is −9.11 eV, and the next band begins 3.65 eV above that. The highest energy at which K 3p holds most of the states is −11.46 eV, and the next band begins 2.30 eV above that.", "The rest of the states lies in shells that aren't named, such as most elements' outer s, or in no orbital, as between the atoms. At the conduction-band bottom it is so large that the named shells are a poor description. Most metals' empty p shells aren't projected on, so their neighbours' counts and shares take in part of that weight."]}, "run_times": {"this_property": ["Our DFT code, r²SCAN+rVV10 single point with density of states (20 atoms, 3×3×3 k-mesh, 7×7×7 k-mesh for the density of states): 39 s on 16 vCPUs (AMD EPYC)."]}}